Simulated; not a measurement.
{"film": "RuAl", "face": "RuAl(110)", "precursor": "Ru(tmm)(CO)3", "co_reactants": ["Al(C2H5)3"], "abbreviations": {"tmm": "trimethylenemethane, C4H6"}, "about": "A calculated cycle of thermal atomic layer deposition (ALD), in growth on one face of the film itself, so it says nothing of nucleation on another material. Its values are calculated, and use a measurement only where they say so. The precursor and the process may never have been tried, and volatility wasn't calculated. * marks an adsorbed species, (g) a gas and (s) a solid. Formulas show which atoms are joined, and no multiple bonds.", "caveat": "In rev-vdW-DF2's tests of this slab with Cl, CO and an adatom, a finer k-mesh than the energies' moved an energy of adsorption by up to 0.007 eV (0.4%), a wider cell (where the site was the same) by 0.01 eV (0.6%), and more held layers by 0.05 eV (2.7%), where the percentages are of those energies' mean size. The clean slab has no moment in rev-vdW-DF2, but r²SCAN+rVV10 has a magnetic state that is 1 meV an atom lower, which isn't used.", "series": ["Thermal ALD on RuAl(110) with Al(C2H5)3, in which the metal's precursor changes", "Thermal ALD on RuAl(110) from Ru(tmm)(CO)3, in which the co-reactant changes", "Thermal ALD from Ru(tmm)(CO)3 and Al(C2H5)3, in which the film or its face changes"], "conditions": "Ru(tmm)(CO)3 at 10 Pa for 2 s, then Al(C2H5)3 at 100 Pa for 10 s, each followed by 5 s in vacuum. Single Al(C2H5)3 units are in equilibrium with larger molecules, which are taken to land as such units with no barrier.", "method": {"slab": "The slab was cut from the crystal at rev-vdW-DF2's lattice (a = 2.993 Å), and is 6.3 Å thick, with its lowest 50% of atoms held and Al and Ru outermost. In rev-vdW-DF2 its surface energy is 42% above that of the lowest face that was tried, (100), at chemical potentials midway between those of the film's equilibria with its two neighbouring solids.", "dft": "Plane-wave PAW DFT in our DFT code. Each adsorbed fragment and each step was calculated alone on a slab about 11 to 14 Å wide. Learned potentials proposed poses and paths, and rev-vdW-DF2 gave the structures and the adsorbates' harmonic vibrations. r²SCAN+rVV10, optB88-vdW and RPBE are single points on those. optB88-vdW is close kin to rev-vdW-DF2, so their agreement shows little. RPBE has no dispersion, and can leave a molecule unbound on those structures, which acts as a false barrier to its landing, so its kinetics means little for bulky precursors.", "network": "The steps were listed by rule: the loss of each ligand, the scissions of small fragments, chosen transfers of H and of ligands, and the ways to volatile products. A step outside that list may be faster. A metal complex or silane that any of our cycles doses is taken only in the pose in which it lands, even where a step makes it on the face. Some have a form that is lower by 0.2 to about 2 eV, so such a step can be far too slow. A larger ligand breaks down only by the one or two routes that a rough search with the learned potential PET-MAD found easiest, and takes H in one order. That choice matters: for one Ru precursor, adding other cycles' carbon fragments cut the growth 7 to 600 times, and the precursor's own deposition thousands of times. The co-reactant by itself runs on all this cycle's steps, which depend on the precursor's ligands, so its own deposit, and whether growth counts as self-limited, can differ greatly between cycles on one face.", "rates": "Harmonic transition-state theory, on the adsorbates' own modes less a saddle's lowest, with those under 50 cm⁻¹ raised to that, and ideal gases with their full entropy. There's no tunnelling, and equivalent paths count once. Diffusion and a molecule's landing in its adsorbed state are assumed to have no barrier. An atom joins or leaves a solid, with no barrier, as a bare adatom. On a flat face a lone one usually lies well above the solid, so the last ligand may leave more easily at a real step or island. A metal atom can also do so with one of the face's O, as at a kink, and in a further run with one halogen. Either can give etching, which may or may not be real. Where DFT's layers of a compound film's own elements, or of Al or Zn, gather into islands, atoms also pass straight between those and the solids, which can speed etching as well as growth, though a step's values are a lone adatom's. Other atoms first have to leave theirs.", "simulation": "Our own mean-field rate equations, with 15 sites a nm² and nothing fitted to measurements, ran from the clean face for up to 100 cycles. Residues can go on building up for thousands, so even a growth that isn't marked as still changing may later fall, or stop. By-products never return, one with a metal, Si or B but no C or H leaves no faster than its vapour pressure in that functional allows (where it isn't also a reactant, and the calculated solids and 100 Pa of O2 can make it up; RPBE's is often many powers of ten above the others', and can give false etching), and the face keeps its structure. In a cycle, residues stay on top and block the face, and a solid that their chemical potentials favour is only noted. The precursor was also run by itself, on the steps that all its cycles on this face share, and once more with its metal's carbides, nitrides, oxides and phosphides free to grow and one atomic layer of the film within reach. Any carbon of its own can also become graphite, with no barrier, in a third such run, and in no other. In those three its own O, and its N except on a nitride, are crowded as its other fragments are. No other solid has a surface of its own, so the model can miss the growth of an oxide that ends a real window. The cycles ended sooner only where they repeated exactly, or were very slow to integrate. Any others are marked as still changing if their deposit varied by over 5% plus 0.005 atoms a nm² in the last 30, unless they swing. A swing's mean can depend on the time steps. The metal and each calculated compound of the film's two elements can grow, with no barrier to nucleation or to mixing, though a bare metal atom reaches a compound only through its pure solid, and one atomic layer of the earlier film can react in each cycle, or in the whole of a reactant's run by itself. Many windows rest on that depth. Bare foreign adatoms that are under 1e-20 a site name no solid, unless the face also holds islands of them, or bare carbon chains.", "crowding": "A fragment's binding weakens as in DFT's layers of it, or of one with the same two or more atoms other than H, and steeply beyond the densest, which a small cell can make too sharp for a large ligand. Any other, and NH3, is raised by the layer's spreading pressure times its van der Waals footprint, and if it's volatile by at most its binding. Any attraction in DFT's layers is left out, unless single atoms gather into islands. A gas with a calculated vapour pressure counts as volatile above 1e-4 Pa, a sharp switch that can itself start or stop the growth. Only this cycle's own layers lend their curves, so another cycle on this face may crowd the same fragment differently. A molecule that may lie on top of the layer takes almost no room, so one that evaporates slowly can pile up past a layer. A metal complex's saddle is raised as its reactants are, and any other by the mean of its two sides. There are no hydrogen bonds between unlike species, so NH3 and H2O are hindered too much. In 5678 of our rev-vdW-DF2 calculations of a fragment or a saddle in a layer of another, made after this rule was chosen, the mean rise was 0.52 eV, and 0.80 eV by this rule, whose mean error was 0.50 eV (77% of the rises' mean size). 40% of those layers were of O, CO, Cl or F, and 75% on pure metals. A full layer can jam, since a step's products need their whole size in it, which can give a false lack of growth. Growth can be very sensitive to those sizes: making one residue 7% smaller cut one cycle's a hundredfold, and giving fragments that differ only in H their own sizes, in place of one, moved some onsets by over 200 K, in several functionals alike. The model also assumes that H crowds only H, that bare metal atoms crowd only each other, that a co-reactant's own O, N, halogen, Si, B, Al or Zn species crowd only each other (but for O beside a halide or oxide precursor), and that all the rest crowd each other. In DFT's layers those groups do crowd each other. The assumption stands in for a real layer's defects and for reactions on top of it, so the groups' amounts can add up to more than a real face holds. One further run has a single group. Where a layer was calculated in two cells, and its lone fragment binds more strongly in the wider one than in the narrower, that gain is left out, as is any smaller repulsion."}, "checks_against_measurements": ["This model missed our pass mark against published processes (70% of each outcome right, and temperatures within 50 K, better than guessing their median and 75% in order). So did an earlier version, whose cases guided its changes. It ran at its own doses, on flat faces, and is fitted to no case, but wasn't built blind to any. Growth counted, self-limited or not, at any temperature that the paper tried, unless one foreign solid stayed favoured. The figures are rev-vdW-DF2's. Its new cases are too few for a pass. Of 6 processes that grew the metal, it grew it in 3, but all of those are just old cases with one more dose. In 6 that grew an oxide or a nitride, it grew no metal, but nothing else either. For 7 precursors, its temperatures of decomposition were a mean 219 K from the published ones (42% of the absolute temperature; +162 K with its sign), or 120 K (23%; +40 K) if their carbon can become graphite, against 85 K for guessing their median. Many of the published ones are only upper bounds, and one is disputed. On the old cases, which are no test of the changes, it grew the metal in 19 of the 24 that did (RPBE in 4, and rev-vdW-DF2 in 2 if every adsorbate crowds every other), and wrongly in 3 of the 11 that didn't. It was off by 78 K (16%; +58 K) in 18 lowest reported temperatures of growth, against 47 K for guessing, and by 267 K (50%; +255 K) in 8 of decomposition, or 126 K (24%; +37 K) with graphite, against 86 K. Temperatures outside 50 to 650 °C count as those ends, and without graphite 9 of the 15 precursors didn't decompose below 650 °C. Most of the processes that grew the metal burn the ligands of Ru, Rh or Ir, and none confirms the model's growth from a chloride, or of a silicide or an aluminide.", "The model also missed our pass mark on published processes for Co, Cu, Ni, Pt, W and four nitrides, with no silicide or aluminide among them. They were listed beforehand, but the model was then changed after runs on closely related cycles, and a few weren't calculated. In rev-vdW-DF2 it grew the metal in 13 of 15 that did (7 if every adsorbate crowds every other, and 4 in RPBE), though two of those were only a Cu precursor's own decomposition. The count stayed at 13 until more of nitrogen's steps were added, which made it 14, but that came after these results had been seen, so the gain is no test. It grew the metal in just 2 of 12 more that had been set aside as poorer tests. It grew a conducting nitride in 2 of 10 that did, and only from 450 °C. Of 28 that gave an oxide, another nitride or nothing, it wrongly grew the conductor in 11 (4 with that crowding), and nothing in 14. With O₂ or O₃ as the only co-reactant, all 12 processes of Co, Cu, Ni and W really gave oxides, but it gave the metal in 7. It was off by a mean 122 K (23% of the absolute temperature; +89 K with its sign) in 11 lowest reported temperatures of growth, most of all on the nitrides, against 79 K for guessing their median. In 11 temperatures of decomposition, many only bounds and none on Cu or Ni, it was off by 264 K (51%; +264 K), or 135 K (26%; +84 K) with graphite, against 66 K. Those figures count as 650 °C the 2 that didn't grow below that, and the 7 that didn't decompose (1 with graphite).", "Against the tabulated enthalpies of 26 whole reactions of 12 precursors (halides, carbonyls and RuO₄), for each molecule of precursor, the mean absolute error was 1.57 eV (47% of the mean size) in rev-vdW-DF2, 1.59 (47%) in r²SCAN+rVV10, 1.94 (57%) in optB88-vdW and 1.76 (52%) in RPBE. Every one was too far uphill in every method, so the methods' spread doesn't show this error. VASP repeated three of them in all but RPBE, and was a further 0.05 to 0.36 eV uphill (2% to 13% of the error). In rev-vdW-DF2, 93 differences between them of over 0.3 eV (5.1 on average) were 15% off, and 95% had the right sign. So rev-vdW-DF2 missed our pass mark (0.5 eV and 15%). For 3 that burn two precursors' ligands, the mean absolute error was 5.53 eV (8.9% of the mean size) in rev-vdW-DF2, 4.46 (7.1%) in r²SCAN+rVV10, 5.67 (9.1%) in optB88-vdW and 4.88 (7.8%) in RPBE. So rev-vdW-DF2 missed our pass mark (the same).", "Against 15 barriers of small molecules on Ru, Rh, Ir and NiAl, derived from measurements (three are those of functionals that match molecular beams, one of them RPBE), the mean absolute error was 0.41 eV (46% of the mean size) in rev-vdW-DF2, 0.50 (55%) in r²SCAN+rVV10, 0.35 (39%) in optB88-vdW and 0.16 (18%) in RPBE. On average rev-vdW-DF2 put the 7 from the gas 0.56 eV (77%) too low, the 5 splittings on the surface 0.29 eV (31%) too low and the 3 recombinations 0.28 eV (22%) too high. In rev-vdW-DF2, 29 differences between them of over 0.2 eV (0.87 on average) were 58% off, and 86% had the right sign. So rev-vdW-DF2 missed our pass mark (0.2 eV and 25%, with differences under 50% off and 85% right in sign). RPBE met it. Trends between faces are barely tested. No measured case had a halogen, a precursor or a large ligand, or was on Mo or a silicide.", "Against 9 binding energies of H, O and small molecules on Ru, Rh and Ir, derived from measurements, the mean absolute error was 0.33 eV (29% of the mean size) in rev-vdW-DF2, 0.49 (43%) in r²SCAN+rVV10, 0.33 (29%) in optB88-vdW and 0.29 (25%) in RPBE. In rev-vdW-DF2, all of them were too strong. RPBE's error is mostly that of NH₃ and two alkanes, which it binds too weakly or not at all. In rev-vdW-DF2, 7 differences between them of over 0.2 eV (0.61 on average) were 25% off, and 100% had the right sign. So rev-vdW-DF2 missed our pass mark (0.2 eV and 25%, with differences under 50% off and 85% right in sign). Trends between faces are barely tested. No measured case had a halogen, a precursor or a large ligand, or was on Mo or a compound."], "this_network": {"fragments": 64, "steps": {"with a saddle": 86, "with no saddle on their lowest proposed path": 2, "with an estimated top": 2, "dropped, since a fragment of theirs falls apart by itself": 1}, "layers": 14}, "how_steps_are_given": "Each functional's list is the reaction energy and the barrier (electronic, in eV), and log10 of the rate constant per second at 200, 300 and 400 °C. All are for the bare face, and count from reactants that lie apart, so crowding changes them. A rate is the constant times each reactant's coverage, and a landing's is for one site at its dose's pressure. The bonds and the prefactor are rev-vdW-DF2's, and the prefactor goes with the electronic barrier at 300 °C. The lists of fastest steps rank only scissions, chosen transfers and desorption, and not additions or most other reverse steps, which may be faster.", "cycle": {"simulation": "rev-vdW-DF2's at 400 °C", "outcome": "no growth of RuAl, with solid C favoured", "route": "A closed route for one unit of film, which doesn't run at any useful rate. It's pieced together from the commonest steps in any of that simulation's cycles, with a preference for taking up a co-reactant and for ordinary by-products.", "net": {"reaction": "Ru(tmm)(CO)3(g) + Al(C2H5)3(g) → RuAl(s) + 5/2 CH3CCH(g) + 5/4 C2H4(g) + 3 CO(g) + 3 H2(g)", "electronic energy, and free energy at 200, 300 and 400 °C with each gas at 1 bar, in eV": {"rev-vdW-DF2": [7.35, 1.24, 0.16, -0.91], "r²SCAN+rVV10": [7.93, 1.82, 0.74, -0.33], "optB88-vdW": [7.28, 1.17, 0.09, -0.98], "RPBE": [6.58, 0.47, -0.61, -1.68]}, "agreement": "The functionals disagree on the sign at 300 °C, where they differ by up to 1.35 eV, or 338% of its mean size.", "by_other_methods": {"about": "Enthalpy at 298 K, partly from measurement. The gases and the solid's free atoms are in each method, in Gaussians, with rev-vdW-DF2's vibrations. The atoms condense by their elements' measured enthalpies of sublimation (CRC Handbook, 2000), and a compound forms from its elements in rev-vdW-DF2. It has no spin–orbit coupling, whose lowering of a heavy atom would put deposition further downhill. No rate or simulation uses it. Against the tabulated enthalpies of 12 reductions of gaseous halides and oxides by H₂, the mean absolute error was 0.46 eV (20% of the mean size) in ωB97M-V, 0.55 (23%) in ωB97M(2) and 0.35 (15%) in CCSD(T). So ωB97M-V missed our pass mark (0.5 eV and 15%). On the 26 reactions by which the slabs' methods were checked, the mean absolute error was 0.72 eV (21% of the mean size) in ωB97M-V, 0.85 (25%) in ωB97M(2) and 0.32 (9.4%) in CCSD(T). On the 3 that burn ligands, the mean absolute error was 1.68 eV (2.7% of the mean size) in ωB97M-V, 1.68 (2.7%) in ωB97M(2) and 0.32 (2.1%) in CCSD(T) (on the 1 that gave a value). No scored case had Rh or Ir.", "enthalpy_at_25_°C_eV": {"CCSD(T)": 5.56, "ωB97M-V": 5.35, "ωB97M(2)": 6.17}}}, "doses": [{"dose": "Ru(tmm)(CO)3", "sum": "1/9 Ru4Al13(s) + Ru(tmm)(CO)3(g) → 13/9 RuAl(s) + 4/3 CCC* + 3 CO(g) + 3 H2(g)", "steps": [{"step": "Ru(tmm)(CO)3(g) → Ru(tmm)(CO)3*", "rev-vdW-DF2": [-3.09, 0.0, 3.7, 3.7, 3.6], "r²SCAN+rVV10": [-3.51, 0.0, 3.7, 3.7, 3.6], "optB88-vdW": [-2.9, 0.0, 3.7, 3.7, 3.6], "RPBE": [-0.92, 0.0, 3.7, 3.7, 3.6]}, {"step": "Ru(tmm)(CO)3* → Ru(tmm)(CO)2* + CO*", "rev-vdW-DF2": [-1.35, 0.0, 13.0, 13.1, 13.1], "r²SCAN+rVV10": [-1.64, 0.0, 13.0, 13.1, 13.1], "optB88-vdW": [-1.25, 0.0, 13.0, 13.1, 13.1], "RPBE": [-1.25, 0.0, 13.0, 13.1, 13.1], "bonds_at_the_saddle": "Ru–C 3.14 Å", "log10_prefactor": 13.1}, {"step": "Ru(tmm)(CO)2* → Ru(tmm)(CO)* + CO*", "rev-vdW-DF2": [-0.28, 0.25, 10.3, 10.8, 11.1], "r²SCAN+rVV10": [-0.11, 9.9, 10.5, 10.8], "optB88-vdW": [-0.38, 0.22, 10.6, 11.0, 11.3], "RPBE": [-0.66, 0.23, 10.5, 11.0, 11.3], "bonds_at_the_saddle": "Ru–C 2.42 Å", "log10_prefactor": 13.0}, {"step": "Ru(tmm)(CO)* → Ru(tmm)* + CO*", "rev-vdW-DF2": [-0.2, 0.25, 9.9, 10.4, 10.7], "r²SCAN+rVV10": [-0.19, 0.21, 10.4, 10.8, 11.0], "optB88-vdW": [-0.2, 0.26, 9.9, 10.3, 10.7], "RPBE": [-0.26, 0.27, 9.7, 10.2, 10.6], "bonds_at_the_saddle": "Ru–C 2.86 Å", "log10_prefactor": 12.6}, {"step": "Ru(tmm)* → Ru(CH2C(CH)CH2)* + H*", "rev-vdW-DF2": [-0.18, 0.28, 11.2, 11.6, 11.8], "r²SCAN+rVV10": [-0.26, 11.1, 11.5, 11.7], "optB88-vdW": [-0.13, 0.33, 10.6, 11.1, 11.4], "RPBE": [-0.13, 0.32, 10.7, 11.2, 11.5], "bonds_at_the_saddle": "C–H 1.62 Å", "log10_prefactor": 14.0}, {"step": "Ru(CH2C(CH)CH2)* → Ru* + CH2C(CH)CH2*", "rev-vdW-DF2": [0.56, 1.03, 1.8, 3.7, 5.1], "r²SCAN+rVV10": [0.56, 1.11, 1.0, 3.1, 4.5], "optB88-vdW": [0.56, 1.02, 1.9, 3.8, 5.2], "RPBE": [0.63, 1.09, 1.1, 3.2, 4.6], "bonds_at_the_saddle": "Ru–C 3.01 Å", "log10_prefactor": 12.8}, {"step": "CH2C(CH)CH2* → CH2C(C)CH2* + H*", "rev-vdW-DF2": [-0.03, 0.58, 7.7, 8.6, 9.3], "r²SCAN+rVV10": [-0.12, 0.63, 7.2, 8.2, 9.0], "optB88-vdW": [0.02, 0.63, 7.2, 8.2, 9.0], "RPBE": [0.0, 0.66, 6.8, 7.9, 8.7], "bonds_at_the_saddle": "C–H 1.61 Å", "log10_prefactor": 13.8}, {"step": "CH2C(C)CH2* → CH2C(C)CH* + H*", "rev-vdW-DF2": [-0.04, 0.67, 7.3, 8.3, 9.0], "r²SCAN+rVV10": [-0.18, 0.65, 7.5, 8.4, 9.1], "optB88-vdW": [0.03, 0.74, 6.4, 7.6, 8.4], "RPBE": [0.02, 0.75, 6.4, 7.5, 8.4], "bonds_at_the_saddle": "C–H 1.60 Å", "log10_prefactor": 14.1}, {"step": "CH2C(C)CH* → CH2CC* + CH*", "rev-vdW-DF2": [-0.52, 0.44, 9.0, 9.8, 10.3], "r²SCAN+rVV10": [-0.57, 0.44, 9.1, 9.8, 10.4], "optB88-vdW": [-0.52, 0.44, 9.0, 9.8, 10.3], "RPBE": [-0.52, 0.48, 8.6, 9.5, 10.1], "bonds_at_the_saddle": "C–C 2.02 Å", "log10_prefactor": 13.7}, {"step": "CH2CC* → CHCC* + H*", "rev-vdW-DF2": [-0.17, 0.47, 9.0, 9.7, 10.1], "r²SCAN+rVV10": [0.41, 9.6, 10.2, 10.6], "optB88-vdW": [-0.1, 0.55, 8.1, 8.9, 9.5], "RPBE": [-0.06, 0.56, 8.0, 8.9, 9.4], "bonds_at_the_saddle": "C–H 1.52 Å", "log10_prefactor": 13.8}, {"step": "CHCC* → CCC* + H*", "rev-vdW-DF2": [0.17, 0.91, 4.9, 6.4, 7.4], "r²SCAN+rVV10": [0.06, 0.89, 5.1, 6.6, 7.6], "optB88-vdW": [0.23, 0.98, 4.1, 5.7, 6.9], "RPBE": [0.24, 0.98, 4.1, 5.8, 6.9], "bonds_at_the_saddle": "C–H 1.55 Å", "log10_prefactor": 14.4}, {"step": "1/9 Ru4Al13(s) → 4/9 RuAl(s) + Al*", "reaction_energy_eV": {"rev-vdW-DF2": -0.48, "r²SCAN+rVV10": -0.43, "optB88-vdW": -0.5, "RPBE": -0.24}}, {"step": "CO* → CO(g)", "times": "3", "rev-vdW-DF2": [2.26, 2.26, -7.7, -3.7, -0.9], "r²SCAN+rVV10": [2.42, 2.42, -9.4, -5.1, -2.1], "optB88-vdW": [2.2, 2.2, -7.1, -3.2, -0.5], "RPBE": [1.9, 1.9, -3.9, -0.5, 1.8], "log10_prefactor": 16.2}, {"step": "CH* → C* + H*", "times": "2/3", "rev-vdW-DF2": [-0.02, 0.95, 4.3, 5.9, 7.0], "r²SCAN+rVV10": [-0.11, 0.96, 4.2, 5.8, 6.9], "optB88-vdW": [0.02, 1.0, 3.8, 5.5, 6.6], "RPBE": [0.03, 1.01, 3.7, 5.4, 6.6], "bonds_at_the_saddle": "C–H 1.61 Å", "log10_prefactor": 14.3}, {"step": "CH* + C* → CHC*", "times": "1/3", "rev-vdW-DF2": [0.41, 1.58, -4.7, -1.8, 0.3], "r²SCAN+rVV10": [0.56, 1.72, -6.2, -3.0, -0.7], "optB88-vdW": [1.54, -4.3, -1.4, 0.6], "RPBE": [0.44, 1.61, -5.0, -2.0, 0.1], "bonds_at_the_saddle": "C–C 2.04 Å", "log10_prefactor": 12.2}, {"step": "CHC* → C2* + H*", "times": "1/3", "rev-vdW-DF2": [0.3, 1.2, 2.0, 4.0, 5.5], "r²SCAN+rVV10": [0.21, 1.2, 2.0, 4.0, 5.5], "optB88-vdW": [0.31, 1.24, 1.6, 3.7, 5.2], "RPBE": [0.38, 1.21, 2.0, 4.0, 5.5], "bonds_at_the_saddle": "C–H 1.50 Å", "log10_prefactor": 14.6}, {"step": "C2* + C* → CCC*", "times": "1/3", "rev-vdW-DF2": [0.3, 1.3, -0.9, 1.5, 3.2], "r²SCAN+rVV10": [0.37, 1.39, -1.9, 0.7, 2.5], "optB88-vdW": [0.32, 1.32, -1.2, 1.3, 3.0], "RPBE": [0.2, 1.22, -0.1, 2.1, 3.7], "bonds_at_the_saddle": "C–C 1.98 Å", "log10_prefactor": 12.9}, {"step": "2 H* → H2*", "times": "3", "rev-vdW-DF2": [0.52, 0.54, 7.8, 8.9, 9.7], "r²SCAN+rVV10": [0.66, 0.67, 6.3, 7.7, 8.7], "optB88-vdW": [0.5, 0.53, 8.0, 9.1, 9.9], "RPBE": [0.49, 0.51, 8.1, 9.2, 10.0], "bonds_at_the_saddle": "H–H 1.18 Å", "log10_prefactor": 13.7}, {"step": "H2* → H2(g)", "times": "3", "rev-vdW-DF2": [0.78, 0.78, 6.4, 7.8, 8.7], "r²SCAN+rVV10": [0.94, 0.94, 4.7, 6.4, 7.5], "optB88-vdW": [0.69, 0.69, 7.4, 8.6, 9.4], "RPBE": [0.56, 0.56, 8.7, 9.7, 10.4], "log10_prefactor": 14.7}, {"step": "Ru* → Ru(s)", "reaction_energy_eV": {"rev-vdW-DF2": -1.53, "r²SCAN+rVV10": -1.58, "optB88-vdW": -1.46, "RPBE": -1.42}}, {"step": "Ru(s) + Al* → RuAl(s)", "reaction_energy_eV": {"rev-vdW-DF2": -0.38, "r²SCAN+rVV10": -0.54, "optB88-vdW": -0.37, "RPBE": -0.63}}]}, {"dose": "Al(C2H5)3", "sum": "4/9 RuAl(s) + Al(C2H5)3(g) + 4/3 CCC* → 1/9 Ru4Al13(s) + 5/2 CH3CCH(g) + 5/4 C2H4(g)", "steps": [{"step": "Al(C2H5)3(g) → Al(C2H5)3*", "rev-vdW-DF2": [-2.38, 0.0, 4.9, 4.8, 4.8], "r²SCAN+rVV10": [-2.76, 0.0, 4.9, 4.8, 4.8], "optB88-vdW": [-2.31, 0.0, 4.9, 4.8, 4.8], "RPBE": [-0.56, 0.0, 4.1, 3.1, 2.5]}, {"step": "Al(C2H5)3* → Al(C2H5)2* + C2H5*", "rev-vdW-DF2": [-0.31, 9.7, 10.3, 10.8], "r²SCAN+rVV10": [-0.38, 9.7, 10.4, 10.8], "optB88-vdW": [-0.17, 0.41, 9.0, 9.8, 10.3], "RPBE": [-0.45, 0.31, 10.0, 10.6, 11.0], "bonds_at_the_saddle": "Al–C 3.20 Å", "log10_prefactor": 13.3}, {"step": "Al(C2H5)2* → Al(C2H5)* + C2H5*", "rev-vdW-DF2": [-0.35, 0.0, 12.4, 12.4, 12.4], "r²SCAN+rVV10": [-0.44, 0.02, 12.2, 12.2, 12.2], "optB88-vdW": [-0.21, 0.01, 12.3, 12.3, 12.3], "RPBE": [-0.24, 0.03, 12.0, 12.1, 12.1], "bonds_at_the_saddle": "Al–C 2.37 Å", "log10_prefactor": 12.4}, {"step": "Al(C2H5)* → Al* + C2H5*", "rev-vdW-DF2": [0.12, 0.83, 3.6, 5.1, 6.1], "r²SCAN+rVV10": [0.06, 0.91, 2.7, 4.3, 5.5], "optB88-vdW": [0.9, 2.9, 4.5, 5.6], "RPBE": [0.71, 1.23, -0.7, 1.5, 3.1], "bonds_at_the_saddle": "Al–C 2.47 Å", "log10_prefactor": 12.4}, {"step": "C2H5* → C2H4* + H*", "times": "5/4", "rev-vdW-DF2": [-0.46, 0.1, 12.8, 12.9, 12.9], "r²SCAN+rVV10": [-0.48, 0.11, 12.7, 12.8, 12.9], "optB88-vdW": [-0.45, 0.13, 12.5, 12.6, 12.7], "RPBE": [-0.42, 0.11, 12.6, 12.7, 12.8], "bonds_at_the_saddle": "C–H 1.51 Å", "log10_prefactor": 13.8}, {"step": "C2H5* → CH3CH* + H*", "times": "7/4", "rev-vdW-DF2": [-0.31, 0.21, 11.8, 12.0, 12.2], "r²SCAN+rVV10": [-0.4, 0.21, 11.8, 12.0, 12.2], "optB88-vdW": [-0.27, 0.25, 11.4, 11.7, 11.9], "RPBE": [-0.25, 0.25, 11.3, 11.6, 11.8], "bonds_at_the_saddle": "C–H 1.57 Å", "log10_prefactor": 13.8}, {"step": "C2H4* → C2H4(g)", "times": "5/4", "rev-vdW-DF2": [1.37, 1.37, 2.3, 4.8, 6.5], "r²SCAN+rVV10": [1.56, 1.56, 0.3, 3.1, 5.1], "optB88-vdW": [1.26, 1.26, 3.5, 5.8, 7.3], "RPBE": [0.63, 0.63, 10.2, 11.3, 12.0], "log10_prefactor": 16.8}, {"step": "CH3CH* → CH3C* + H*", "times": "7/4", "rev-vdW-DF2": [-0.82, 0.16, 12.0, 12.3, 12.6], "r²SCAN+rVV10": [-0.92, 0.21, 11.4, 11.9, 12.2], "optB88-vdW": [-0.81, 0.12, 12.5, 12.7, 12.9], "RPBE": [-0.88, 0.06, 13.0, 13.1, 13.1], "bonds_at_the_saddle": "C–H 1.13 Å", "log10_prefactor": 13.7}, {"step": "CH3C* → CH2C* + H*", "times": "7/4", "rev-vdW-DF2": [0.1, 0.63, 6.9, 7.8, 8.5], "r²SCAN+rVV10": [0.05, 0.62, 6.9, 7.9, 8.6], "optB88-vdW": [0.17, 0.71, 6.0, 7.1, 7.9], "RPBE": [0.24, 0.75, 5.6, 6.8, 7.6], "bonds_at_the_saddle": "C–H 1.64 Å", "log10_prefactor": 13.4}, {"step": "CH2C* → CHC* + H*", "times": "7/4", "rev-vdW-DF2": [-0.1, 0.77, 6.5, 7.8, 8.6], "r²SCAN+rVV10": [-0.23, 0.76, 6.6, 7.8, 8.7], "optB88-vdW": [-0.06, 0.8, 6.1, 7.5, 8.4], "RPBE": [0.09, 0.78, 6.4, 7.6, 8.5], "bonds_at_the_saddle": "C–H 1.54 Å", "log10_prefactor": 14.5}, {"step": "CHC* → C2* + H*", "times": "7/4", "values": "as above"}, {"step": "C2* → 2 C*", "times": "7/12", "rev-vdW-DF2": [-0.73, 1.11, 1.5, 3.5, 4.9], "r²SCAN+rVV10": [-0.88, 1.13, 1.3, 3.4, 4.8], "optB88-vdW": [-0.63, 1.2, 0.5, 2.7, 4.2], "RPBE": [-0.8, 1.32, -0.7, 1.7, 3.4], "bonds_at_the_saddle": "C–C 1.94 Å", "log10_prefactor": 13.3}, {"step": "C2* + C* → CCC*", "times": "7/6", "values": "as above"}, {"step": "CCC* + H* → CHCC*", "times": "5/2", "rev-vdW-DF2": [-0.17, 0.74, 5.5, 6.9, 7.9], "r²SCAN+rVV10": [-0.06, 0.83, 4.5, 6.1, 7.2], "optB88-vdW": [-0.23, 0.75, 5.4, 6.8, 7.8], "RPBE": [-0.24, 0.74, 5.5, 6.9, 7.9], "bonds_at_the_saddle": "C–H 1.55 Å", "log10_prefactor": 13.4}, {"step": "CHCC* + H* → CH2CC*", "times": "5/2", "rev-vdW-DF2": [0.17, 0.64, 6.0, 7.3, 8.1], "r²SCAN+rVV10": [0.75, 4.9, 6.3, 7.3], "optB88-vdW": [0.1, 0.65, 5.9, 7.2, 8.1], "RPBE": [0.06, 0.63, 6.2, 7.4, 8.3], "bonds_at_the_saddle": "C–H 1.52 Å", "log10_prefactor": 12.9}, {"step": "CH2CC* + H* → CH3CC*", "times": "5/2", "rev-vdW-DF2": [-0.13, 0.63, 6.2, 7.5, 8.3], "r²SCAN+rVV10": [-0.04, 0.66, 6.0, 7.2, 8.1], "optB88-vdW": [-0.2, 0.65, 6.0, 7.3, 8.2], "RPBE": [-0.21, 0.61, 6.5, 7.7, 8.5], "bonds_at_the_saddle": "C–H 1.61 Å", "log10_prefactor": 13.0}, {"step": "CH3CC* + H* → CH3CCH*", "times": "5/2", "rev-vdW-DF2": [-0.25, 0.81, 5.9, 7.4, 8.5], "r²SCAN+rVV10": [-0.18, 0.96, 4.3, 6.1, 7.4], "optB88-vdW": [-0.28, 0.82, 5.8, 7.3, 8.4], "RPBE": [-0.3, 0.61, 8.1, 9.2, 10.0], "bonds_at_the_saddle": "C–H 1.48 Å", "log10_prefactor": 14.5}, {"step": "CH3CCH* → CH3CCH(g)", "times": "5/2", "rev-vdW-DF2": [3.05, 3.05, -14.2, -8.7, -4.8], "r²SCAN+rVV10": [3.35, 3.35, -17.5, -11.4, -7.1], "optB88-vdW": [2.9, 2.9, -12.7, -7.4, -3.7], "RPBE": [2.11, 2.11, -4.2, -0.4, 2.2], "log10_prefactor": 18.1}, {"step": "4/9 RuAl(s) + Al* → 1/9 Ru4Al13(s)", "reaction_energy_eV": {"rev-vdW-DF2": 0.48, "r²SCAN+rVV10": 0.43, "optB88-vdW": 0.5, "RPBE": 0.24}}]}]}, "competing_reactions": {"fastest_steps_of_each_reactant_and_ligand": {"Ru(tmm)(CO)3*": [{"step": "Ru(tmm)(CO)3* → Ru(tmm)(CO)2* + CO*", "values": "as above"}, {"step": "Ru(tmm)(CO)3* → Ru(CO)3* + tmm*", "note": "Its top is the highest of several saddles.", "rev-vdW-DF2": [-1.09, 0.22, 11.1, 11.4, 11.6], "r²SCAN+rVV10": [-1.37, 0.12, 12.3, 12.3, 12.4], "optB88-vdW": [-0.96, 0.28, 10.6, 10.9, 11.2], "RPBE": [-0.86, 9.8, 10.3, 10.7], "bonds_at_the_saddle": "Ru–C 2.21 Å", "log10_prefactor": 13.4}, {"step": "Ru(tmm)(CO)3* → Ru(CH2C(CH)CH2)(CO)3* + H*", "rev-vdW-DF2": [-1.48, 10.9, 11.3, 11.5], "r²SCAN+rVV10": [-1.9, 0.23, 11.6, 11.8, 12.0], "optB88-vdW": [-1.26, 0.4, 9.8, 10.3, 10.7], "RPBE": [-0.95, 0.43, 9.4, 10.0, 10.4], "bonds_at_the_saddle": "C–H 1.58 Å", "log10_prefactor": 13.8}, {"step": "Ru(tmm)(CO)3* → Ru(tmm)(CO)3(g)", "rev-vdW-DF2": [3.09, 3.09, -13.8, -8.1, -4.1], "r²SCAN+rVV10": [3.51, 3.51, -18.2, -11.7, -7.2], "optB88-vdW": [2.9, 2.9, -11.7, -6.3, -2.6], "RPBE": [0.92, 0.92, 9.4, 11.1, 12.2], "log10_prefactor": 19.2}], "Al(C2H5)3*": [{"step": "Al(C2H5)3* → Al(C2H5)2* + C2H5*", "values": "as above"}, {"step": "Al(C2H5)3* → Al(C2H5)3(g)", "rev-vdW-DF2": [2.38, 2.38, -5.6, -1.2, 1.9], "r²SCAN+rVV10": [2.76, 2.76, -9.7, -4.6, -1.0], "optB88-vdW": [2.31, 2.31, -4.9, -0.6, 2.4], "RPBE": [0.56, 0.56, 13.0, 13.1, 13.1], "log10_prefactor": 19.7}], "tmm*": [{"step": "tmm* → CH2C(CH)CH2* + H*", "rev-vdW-DF2": [0.0, 0.51, 9.1, 9.7, 10.2], "r²SCAN+rVV10": [-0.18, 0.42, 10.1, 10.6, 10.9], "optB88-vdW": [0.09, 0.61, 8.0, 8.9, 9.5], "RPBE": [0.11, 0.62, 7.9, 8.8, 9.4], "bonds_at_the_saddle": "C–H 1.59 Å", "log10_prefactor": 14.2}], "CO*": [{"step": "CO* → C* + O*", "rev-vdW-DF2": [-0.01, 1.72, -5.9, -2.8, -0.6], "r²SCAN+rVV10": [-0.24, 1.76, -6.2, -3.1, -0.8], "optB88-vdW": [0.01, 1.74, -6.1, -3.0, -0.8], "RPBE": [0.45, 2.13, -10.2, -6.3, -3.6], "bonds_at_the_saddle": "C–O 1.71 Å", "log10_prefactor": 12.4}, {"step": "CO* → CO(g)", "values": "as above"}], "C2H5*": [{"step": "C2H5* → C2H4* + H*", "values": "as above"}, {"step": "C2H5* → CH3CH* + H*", "values": "as above"}, {"step": "C2H5* → CH2* + CH3*", "rev-vdW-DF2": [0.11, 1.11, 2.1, 4.2, 5.6], "r²SCAN+rVV10": [0.05, 1.22, 1.0, 3.2, 4.8], "optB88-vdW": [0.12, 1.07, 2.5, 4.5, 5.9], "RPBE": [0.18, 1.11, 2.2, 4.2, 5.6], "bonds_at_the_saddle": "C–C 2.05 Å", "log10_prefactor": 13.9}]}, "the_precursor_alone": {"about": "One dose and purge of the precursor on the clean face at 400 °C, in rev-vdW-DF2's simulation.", "gases_given_off_less_taken_up_per_nm2": {"CO(g)": 12, "H2(g)": 12, "Ru(tmm)(CO)3(g)": -4.0}, "left_on_each_nm2": {"CCC*": 5.3, "Al*": 0.15}, "one_of_its_routes": "Ru(tmm)(CO)3(g) → Ru(s) + 4/3 CCC* + 3 CO(g) + 3 H2(g)", "steps": [{"step": "Ru(tmm)(CO)3(g) → Ru(tmm)(CO)3*", "values": "as above"}, {"step": "Ru(tmm)(CO)3* → Ru(tmm)(CO)2* + CO*", "values": "as above"}, {"step": "Ru(tmm)(CO)2* → Ru(tmm)(CO)* + CO*", "values": "as above"}, {"step": "Ru(tmm)(CO)* → Ru(tmm)* + CO*", "values": "as above"}, {"step": "Ru(tmm)* → Ru(CH2C(CH)CH2)* + H*", "values": "as above"}, {"step": "Ru(CH2C(CH)CH2)* → Ru* + CH2C(CH)CH2*", "values": "as above"}, {"step": "CH2C(CH)CH2* → CH2C(C)CH2* + H*", "values": "as above"}, {"step": "CH2C(C)CH2* → CH2C(C)CH* + H*", "values": "as above"}, {"step": "CH2C(C)CH* → CH2CC* + CH*", "values": "as above"}, {"step": "CH2CC* → CHCC* + H*", "values": "as above"}, {"step": "CHCC* → CCC* + H*", "values": "as above"}, {"step": "CO* → CO(g)", "times": "3", "values": "as above"}, {"step": "CH* → C* + H*", "times": "1/3", "values": "as above"}, {"step": "2 CH* → C2H2*", "times": "1/3", "rev-vdW-DF2": [0.08, 1.38, -2.6, 0.0, 1.8], "r²SCAN+rVV10": [0.22, 1.51, -4.0, -1.2, 0.8], "optB88-vdW": [0.03, 1.34, -2.1, 0.4, 2.2], "RPBE": [0.1, 1.41, -2.9, -0.3, 1.6], "bonds_at_the_saddle": "C–C 2.08 Å", "log10_prefactor": 12.1}, {"step": "C2H2* → CHC* + H*", "times": "1/3", "rev-vdW-DF2": [0.31, 1.27, 2.0, 4.1, 5.7], "r²SCAN+rVV10": [0.24, 1.32, 1.4, 3.6, 5.2], "optB88-vdW": [0.33, 1.31, 1.5, 3.7, 5.3], "RPBE": [0.37, 1.26, 2.1, 4.2, 5.7], "bonds_at_the_saddle": "C–H 1.53 Å", "log10_prefactor": 15.3}, {"step": "CHC* → C2* + H*", "times": "1/3", "values": "as above"}, {"step": "C2* + C* → CCC*", "times": "1/3", "values": "as above"}, {"step": "2 H* → H2*, with no saddle by assumption", "times": "3", "note": "Many starts of H2* fell apart as they relaxed on the learned potential PET-MAD, so the simulation lets it split and rejoin with no saddle, beside any path that has one. DFT didn't test that.", "reaction_energy_eV": {"rev-vdW-DF2": 0.52, "r²SCAN+rVV10": 0.66, "optB88-vdW": 0.5, "RPBE": 0.49}}, {"step": "H2* → H2(g)", "times": "3", "values": "as above"}, {"step": "Ru* → Ru(s)", "values": "as above"}]}, "by_thermodynamics": {"about": "Each reactant's most favourable overall reaction by itself or with the film, whatever its rate, among the calculated solids and this network's gases, by rev-vdW-DF2's free energy at 300 °C.", "Ru(tmm)(CO)3": {"reaction": "2 RuAl(s) + Ru(tmm)(CO)3(g) → Al2O3(s) + 3 Ru(s) + 11/2 C(s) + 3/2 CH4(g)", "electronic energy, and free energy at 200, 300 and 400 °C with each gas at 1 bar, in eV": {"rev-vdW-DF2": [-11.11, -10.55, -10.43, -10.3], "r²SCAN+rVV10": [-11.76, -11.2, -11.08, -10.95], "optB88-vdW": [-11.56, -11.0, -10.88, -10.75], "RPBE": [-7.97, -7.41, -7.29, -7.16]}, "agreement": "The functionals agree on the sign at 300 °C, where they differ by up to 3.79 eV, or 38% of its mean size."}, "Al(C2H5)3": {"reaction": "2 RuAl(s) + Al(C2H5)3(g) → Ru2Al3(s) + 9/4 C(s) + 15/4 CH4(g)", "electronic energy, and free energy at 200, 300 and 400 °C with each gas at 1 bar, in eV": {"rev-vdW-DF2": [-3.03, -4.48, -4.75, -5.01], "r²SCAN+rVV10": [-3.25, -4.7, -4.97, -5.23], "optB88-vdW": [-2.88, -4.33, -4.6, -4.86], "RPBE": [-2.92, -4.37, -4.64, -4.9]}, "agreement": "The functionals agree on the sign at 300 °C, where they differ by up to 0.37 eV, or 8% of its mean size."}}, "decomposition_in_the_gas": {"method": "Single points in Gaussian bases in our DFT code, on PBE0-D3(BJ) structures, for the single steps that a search with the learned potential OrbMol-v2 found likeliest. Saddles have transition-state theory's rates, and bonds that break without one a ceiling, from rejoining at every collision. The rates are for 10 Pa of the vapour in 100 Pa of N2, and are forward ones alone, so less is lost where the products rejoin. Surfaces, chains and routes of several steps aren't counted, and can be far faster. Against 5 measured rates of silanes' and aluminium alkyls' eliminations at high pressure, the rates were off by a mean factor of 18.1 in ωB97M-V, 19.8 in PBE0-D3(BJ) and 86.0 in r²SCAN-D4. As free-energy barriers, in ωB97M-V, 8 differences between them of over 0.2 eV (0.68 on average) were 29% off, and 100% had the right sign. So ωB97M-V missed our pass mark (tenfold, with differences under 50% off and 85% right in sign). No transition metal's rate was checked, nor the slowing at low pressure. These rates aren't in the simulation.", "Ru(tmm)(CO)3": {"fastest_at_400_°C": "Ru(tmm)(CO)3 → Ru(tmm)(CO)2 + CO", "log10 of a ceiling on the calculated channels' forward rate per second at 200, 300 and 400 °C": {"ωB97M-V": [-0.9, 2.5, 4.6], "PBE0-D3(BJ)": [-3.2, 0.6, 3.2], "r²SCAN-D4": [-3.7, 0.2, 2.9], "ωB97M(2)": [-2.6, 1.1, 3.6], "CCSD(T)": [-1.5, 2.0, 4.3]}}, "Al(C2H5)3": {"fastest_at_400_°C": "Al(C2H5)3 → AlH(C2H5)2 + C2H4", "log10 of the calculated channels' forward rate per second at 200, 300 and 400 °C": {"ωB97M-V": [-1.5, 1.0, 2.8], "PBE0-D3(BJ)": [-0.8, 1.6, 3.3], "r²SCAN-D4": [0.5, 2.6, 4.2], "ωB97M(2)": [-2.0, 0.6, 2.4], "CCSD(T)": [-1.8, 0.8, 2.6]}}}}, "simulated_growth": {"about": "Simulated every 25 °C. Growth is the metal's atoms a nm² in the last cycle, and counts from 0.15. It's unlimited, as in chemical vapour deposition, if it's over 30 or if a dose of the precursor by itself still deposits over a quarter as much after 200 to 1,900 s of it, on the shared steps, which lack any traps or routes that this cycle's add. That deposit may then still be changing, by tenfold or more. What one reactant deposits otherwise is named at about that share, and etching is a net loss of the metal. Such rates assume an endless supply of gas. Self-limited growth needn't be saturated, since the cycle may clear the residues that stop a reactant by itself. A window is where growth is self-limited, the metal's share of the deposit is within 9 at.% of the film's, the precursor doesn't go on depositing with its residues, and no foreign solid is named. One is named only if it's favoured at the end of every dose (in unlimited growth, of the precursor's), among the elements and the incomplete set of compounds, nearly all binary, that were calculated. The face also has to hold over one atom a nm² of each of its foreign elements, even if only in whole ligands, so a solid may be favoured within a window too. Of several, the one that gains most for each of its atoms is named, though another may be more stable. All four functionals put every checked deposition from a halide, a carbonyl or RuO4 too far uphill, by about half of its enthalpy's mean size, so a lack of growth, or etching, may be false even where they agree.", "doubt": "The precursor's carbon has no sink in the model's main runs, so any that stays shuts the face, and limits the growth by assumption. A lack of deposition by the precursor alone, or a window's upper end, is therefore no sign that it's stable. In the other limit, if its carbon can also become graphite with no barrier, which may be too easy, the precursor alone first goes on depositing at 150 °C in rev-vdW-DF2. Only bare C atoms and chains become graphite, so any other fragments can jam the face, and delay that by over 100 K.", "rev-vdW-DF2": {"outcomes": {"50 to 225 °C": "no growth of RuAl, with solid C favoured", "250 to 275 °C": "no growth of RuAl, with solid C favoured; the co-reactant by itself, from the clean face, goes on depositing its own metal", "300 to 650 °C": "no growth of RuAl, with solid C favoured"}, "°C": [100, 150, 200, 250, 300, 350, 400], "Ru in a cycle": [0, 0, 0, 0, 0, 0, 0], "Al in a cycle": [0.013, 0, 0, 0.0099, 0.016, 0.015, 0], "Ru from the precursor alone, with no sink for its carbon": [0.011, 0, 0, 0, 0, 0, 0], "Ru from the precursor alone, if its residues can form solids, and its carbon graphite, with no barrier": [0.015, 0.33, 9.9, 170, 1400, 7600, 36000], "atoms from Al(C2H5)3 alone, in one dose after a long exposure of the clean face": [0.0086, 0, 0.026, 0.21, 0.067, 0.026, 0.0062], "still_changing_in_the_last_cycle": "125, 175 to 200 and 350 °C", "C left in broken ligands by its first dose": [6.3, 6.4, 16, 16, 16, 16, 16], "at_400_°C_where_the_cycles_give_no_growth": {"left_on_each_nm2": {"Al*": 14, "CCC*": 5.3, "Al(C2H5)*": 4.6}}}, "r²SCAN+rVV10": {"outcomes": {"50 to 250 °C": "no growth of RuAl, with solid C favoured", "275 to 300 °C": "no growth of RuAl, with solid C favoured; the co-reactant by itself, from the clean face, goes on depositing its own metal", "325 to 475 °C": "no growth of RuAl, with solid C favoured", "500 to 550 °C": "no growth of RuAl, with solid C favoured; the co-reactant by itself, from the clean face, goes on depositing its own metal", "575 °C": "the cycles deposit an excess of the co-reactant's metal, with solid C favoured; the co-reactant by itself, from the clean face, goes on depositing its own metal", "600 °C": "no growth of RuAl, with solid C favoured; the co-reactant by itself, from the clean face, goes on depositing its own metal", "625 to 650 °C": "no growth of RuAl, with solid C favoured"}, "°C": [100, 150, 200, 250, 300, 350, 400], "Ru in a cycle": [0, 0, 0, 0, 0, 0, 0], "Al in a cycle": [0.011, 0, 0, 0.0088, 0.019, 0.027, 0.021], "Ru from the precursor alone, with no sink for its carbon": [0, 0.015, 0, 0, 0, 0, 0], "Ru from the precursor alone, if its residues can form solids, and its carbon graphite, with no barrier": [0.018, 0.19, 2.1, 41, 550, 4300, 19000], "atoms from Al(C2H5)3 alone, in one dose after a long exposure of the clean face": [0, 0, 0.023, 0.084, 0.19, 0.028, 0.024], "still_changing_in_the_last_cycle": "300 and 375 to 400 °C", "C left in broken ligands by its first dose": [6.8, 6.5, 9.1, 16, 16, 16, 16], "at_400_°C_where_the_cycles_give_no_growth": {"left_on_each_nm2": {"Al*": 14, "CCC*": 5.3, "Al(C2H5)*": 4.6}}}, "optB88-vdW": {"outcomes": {"50 to 225 °C": "no growth of RuAl, with solid C favoured", "250 to 300 °C": "no growth of RuAl, with solid C favoured; the co-reactant by itself, from the clean face, goes on depositing its own metal", "325 to 650 °C": "no growth of RuAl, with solid C favoured"}, "°C": [100, 150, 200, 250, 300, 350, 400], "Ru in a cycle": [0, 0, 0, 0, 0, 0, 0], "Al in a cycle": [0.0072, 0, 0, 0, 0.0088, 0.011, 0], "Ru from the precursor alone, with no sink for its carbon": [0, 0, 0, 0, 0, 0, 0], "Ru from the precursor alone, if its residues can form solids, and its carbon graphite, with no barrier": [0.0054, 0.37, 11, 150, 1400, 10000, 40000], "atoms from Al(C2H5)3 alone, in one dose after a long exposure of the clean face": [0, 0.0065, 0.044, 0.31, 0.15, 0.022, 0], "still_changing_in_the_last_cycle": "50 and 125 °C", "C left in broken ligands by its first dose": [5.4, 6.8, 16, 16, 16, 16, 16], "at_400_°C_where_the_cycles_give_no_growth": {"left_on_each_nm2": {"Al*": 14, "CCC*": 5.3, "Al(C2H5)*": 4.6}}}, "RPBE": {"outcomes": {"50 to 650 °C": "no growth of RuAl, with solid C favoured"}, "°C": [100, 150, 200, 250, 300, 350, 400], "Ru in a cycle": [0, 0, 0, 0, 0, 0, 0], "Al in a cycle": [0.0055, 0, 0, 0, 0, 0.0082, 0.0057], "Ru from the precursor alone, with no sink for its carbon": [0.017, 0, 0, 0, 0.0062, 0.0097, 0], "Ru from the precursor alone, if its residues can form solids, and its carbon graphite, with no barrier": [0.021, 0.26, 1.2, 7.1, 44, 220, 910], "still_changing_in_the_last_cycle": "350 to 375 °C", "C left in broken ligands by its first dose": [5.1, 5.4, 6.4, 8.5, 6.3, 4.8, 4.5], "at_400_°C_where_the_cycles_give_no_growth": {"left_on_each_nm2": {"Al*": 14, "CCC*": 5.2, "Al(C2H5)*": 4.6}, "most_limiting_step": "The face is still slowly filling with C, of which the doses remove less than they bring."}}, "rev-vdW-DF2, if every adsorbate crowds every other": {"50 to 650 °C": "no growth of RuAl, with solid C favoured"}}, "one_simulated_cycle": {"about": "Cycle 100 of rev-vdW-DF2's simulation at 400 °C, on each nm². Only the largest amounts are given.", "doses": [{"dose": "Ru(tmm)(CO)3", "gases_given_off_less_taken_up": {}, "left_after_its_purge": {"Al*": 14, "CCC*": 5.3, "Al(C2H5)*": 4.6}, "change_in_solids": {}}, {"dose": "Al(C2H5)3", "gases_given_off_less_taken_up": {"C2H4(g)": 0.0062}, "left_after_its_purge": {"Al*": 14, "CCC*": 5.3, "Al(C2H5)*": 4.6}, "change_in_solids": {}}]}, "simulated_window_up_to_400_°C": {"rev-vdW-DF2": "none", "r²SCAN+rVV10": "none", "optB88-vdW": "none", "RPBE": "none", "agreement": "No functional has one.", "rev-vdW-DF2, if every adsorbate crowds every other": "none"}}